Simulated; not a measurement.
{"material": "amorphous La₂Hf₂O₇", "defect": "Ti in place of Hf", "method": "These results are calculated by density functional theory, in the hybrid HSE06 unless a key names another functional. The film is modelled by 6 periodic cells, with no surface, which were chosen from 8 for a low energy and a wide gap. First the learned potential PET-MAD-S 1.6 quenched them from the melt at about 80 K/ps, with springs to keep hot anions from pairing. r²SCAN then aged each by keeping whichever of over 100 local disturbances lowered it, and r²SCAN+rVV10 relaxed it to zero stress. Plain r²SCAN then relaxed its atoms once more. Each site is a random Hf atom of a cell. The film only relaxes about the defect, and isn't melted or annealed with it, so an impurity that was there during growth may be bonded otherwise. Our plane-wave PAW DFT code relaxed each charge at fixed volume and spin, first in r²SCAN (500 eV) from distorted starts and from the neighbouring charges' structures, and then in HSE06 (450 eV) from the best of those, at Γ. Spin–orbit coupling and zero-point motion are left out. Charged cells have Kumagai and Oba's correction, and vertical levels that of Gake et al., both in our own code, with the film's dielectric constants from perturbation theory in r²SCAN, at Γ in one to three of its cells.", "known_error": "In our tests, mostly on vacancies, H and main-group guests in oxides and nitrides, a site's thermodynamic level in HSE06 moved by 0.05 eV in VASP at the same structures (root mean square), by 0.2 in a cell four times as large, and by 0.2 with 60% more starts, which moved a mean of six sites by 0.1. Most hardly moved, and a few by 1 eV or more. Those starts moved HSE06's vertical levels by 0.4 eV, and formation energies in both HSE06 and r²SCAN by 0.2, apart from two sites in Si₃N₄. Where we compared them, HSE06's gaps of such cells lay from about 1.5 eV under measured ones (SiO₂ and AlN) to about 1 over (Nb₂O₅), so whether a level near an edge is in a real film's gap isn't settled.", "check_against_measurements": "In HSE06, eleven vertical levels in amorphous oxides were 0.9 eV from measured absorption, photoemission and detrapping energies (root mean square), which misses our bar of 0.6, though an absorption also has the attraction that these leave out. The error in a change was 1.2 eV, against 2.1 for predicting none. HSE06's thermodynamic levels in two silicate glasses failed against redox potentials in melts: under 80% of pairs were in order, and changes were worse than predicting none. A melt compensates each charge and these cells don't, and the errors follow the defect's charge, by about 1 eV for each unit.", "definitions": "A level is the Fermi level at which two relaxed charges are equal in energy, whatever barrier lies between them. A vertical level keeps the atoms of its first charge, and has no attraction between electron and hole. Each method's edges are its own highest filled and lowest empty levels of the same cell with nothing added. They can be tail states, and they and the film's own traps can lie on the miscoordinated atoms that a fast quench leaves. U is the level at which a charge gains an electron less that at which it loses one. It is given only at sites where every carrier is on or beside the defect, and the spin on the Ti changes in both steps with no bond between anions made or broken, so its mean needn't be the difference of the mean levels. A carrier counts as spread if under about half of it lies in a sphere of 15 atoms' volume. So small a cell can't hold a shallow, hydrogen-like state. A state with no unpaired electron is spin-restricted. Each method has its own state of each charge, which is the lowest that it found, except that one with a spread carrier has to be 0.7 eV lower to count, and one with a carrier trapped elsewhere 0.5 eV. Charges that weren't tried can be lower, as the film itself can trap further carriers. A bond is any contact within 0.45 Å of the covalent radii's sum that no third atom bridges at over 80°. Formation energies have the Fermi level at the method's own valence edge, and exchange atoms with ω-Ti and hcp Hf. They leave out what the glass itself gained, where undoing the defect shows a gain. If the Ti held all the change, its formal valence would be the charge plus 4. An atom's spin or share is that in its Voronoi cell.", "charges_tried": ["+1", "0", "−1", "−2"], "site": "1 of 6", "place_angstrom": [5.36, 8.16, 6.42], "bonds_of_the_Hf_that_was_there_in_r2scan": "O at 2.01, O at 2.09, O at 2.12, O at 2.14, O at 2.15, O at 2.15 Å", "the_host_cells_atoms_by_number_of_bonds_in_r2scan": {"Hf": {"6": 19, "7": 1}, "La": {"5": 1, "6": 3, "7": 10, "8": 6}, "O": {"3": 19, "4": 50, "5": 1}}, "structure_before_relaxing_made_from_the_r2scan_host": {"lattice_angstrom": [[11.608, 0.095, 0.041], [0.098, 11.899, -0.053], [0.039, -0.054, 11.783]], "positions_angstrom": {"Hf1": [2.3, 10.76, 7.06], "Hf2": [0.79, 4.84, 4.9], "Hf3": [9.33, 5.96, 0.59], "Hf4": [12.0, 3.34, 2.04], "Hf5": [7.18, 4.64, 6.72], "Hf6": [10.53, 9.94, 8.45], "Hf7": [11.01, 7.3, 10.28], "Hf8": [6.46, 11.43, 2.83], "Hf9": [2.31, 1.45, 9.1], "Hf10": [8.48, 4.21, 9.74], "Hf11": [7.86, 10.2, 6.38], "Hf12": [11.11, 9.93, 4.59], "Hf13": [5.86, 2.86, 3.51], "Hf14": [9.37, 4.67, 3.54], "Hf15": [5.29, 5.91, 8.94], "Hf16": [5.64, 5.4, 0.43], "Hf17": [10.75, 1.04, 11.01], "Hf18": [11.95, 11.83, 1.99], "Hf19": [5.27, 2.53, 9.49], "La20": [11.95, 7.47, 2.62], "La21": [5.07, 8.8, 0.74], "La22": [3.11, 9.66, 3.96], "La23": [3.27, 1.43, 1.13], "La24": [8.85, 1.22, 4.67], "La25": [11.21, 3.37, 7.79], "La26": [3.75, 5.93, 3.11], "La27": [5.24, 10.35, 9.31], "La28": [2.32, 4.95, -1.04], "La29": [9.91, 7.21, 6.02], "La30": [0.83, 1.23, 5.16], "La31": [8.38, 0.95, 8.76], "La32": [7.75, 7.97, 9.56], "La33": [5.32, 0.71, 6.45], "La34": [3.8, 4.11, 6.44], "La35": [8.78, 10.27, 12.15], "La36": [7.78, 2.22, 0.89], "La37": [1.71, 7.23, 7.32], "La38": [1.63, 10.26, 10.71], "La39": [7.38, 8.02, 3.5], "O40": [5.92, 3.92, 1.78], "O41": [-0.69, 1.63, 12.9], "O42": [8.58, 3.53, 7.79], "O43": [11.54, 5.56, 6.75], "O44": [3.67, 5.67, 0.75], "O45": [4.19, 15.46, 3.96], "O46": [1.38, 4.94, 2.91], "O47": [5.87, 10.18, 6.88], "O48": [4.84, 4.4, 10.46], "O49": [3.82, 1.71, 10.62], "O50": [5.62, 1.35, 1.9], "O51": [7.48, 5.73, 8.66], "O52": [8.1, 0.23, 2.09], "O53": [2.48, 5.85, 5.37], "O54": [5.7, 3.97, 8.1], "O55": [7.17, 2.68, 10.26], "O56": [1.06, -1.17, 5.42], "O57": [7.46, 10.51, 4.42], "O58": [8.72, 0.52, 11.18], "O59": [1.48, 3.27, 9.17], "O60": [9.97, 2.69, 9.98], "O61": [3.13, 11.29, 8.85], "O62": [11.04, 11.21, 0.35], "O63": [1.2, 12.61, 10.5], "O64": [1.77, 3.29, 0.6], "O65": [10.79, 6.0, 4.16], "O66": [0.92, 9.56, 8.04], "O67": [3.4, 5.74, 8.36], "O68": [8.04, 3.09, 3.33], "O69": [9.97, 9.96, 6.36], "O70": [3.36, 8.91, 6.64], "O71": [5.82, 6.83, 1.88], "O72": [8.41, 5.35, 5.27], "O73": [10.23, 4.37, 1.59], "O74": [0.47, -2.08, 2.81], "O75": [10.11, 7.82, 8.42], "O76": [3.9, 2.15, 7.91], "O77": [10.5, -0.09, 9.21], "O78": [8.98, 7.74, 11.55], "O79": [10.99, 9.3, 10.36], "O80": [1.21, 6.81, 9.69], "O81": [12.95, 1.63, 2.8], "O82": [5.53, 7.96, 8.49], "O83": [10.8, 11.91, 3.81], "O84": [3.54, 11.6, 5.65], "O85": [11.29, 6.77, 0.47], "O86": [1.33, 0.75, 7.48], "O87": [7.07, 9.62, 1.88], "O88": [7.77, 0.34, 6.58], "O89": [7.76, 4.86, -0.12], "O90": [0.42, 8.12, 5.25], "O91": [6.01, 0.71, 8.83], "O92": [3.73, 9.47, 10.88], "O93": [9.95, 5.5, 10.23], "O94": [1.49, 3.3, 5.99], "O95": [6.71, 9.75, -0.85], "O96": [11.01, 3.4, 4.01], "O97": [6.22, 1.01, 4.32], "O98": [8.61, 6.21, 2.43], "O99": [5.6, 6.07, 6.63], "O100": [8.39, 10.16, 8.48], "O101": [2.1, 11.41, 1.05], "O102": [6.24, 3.32, 5.58], "O103": [7.49, 8.18, 6.09], "O104": [-1.85, 8.52, 3.77], "O105": [2.62, 7.84, 2.62], "O106": [5.87, 6.81, 10.77], "O107": [10.42, 1.79, 6.3], "O108": [4.63, 10.61, 2.49], "O109": [5.01, 8.07, 4.44], "Ti110": [5.36, 8.16, 6.42]}}, "gap_in_hse06_ev": 5.25, "gap_in_r2scan_ev": 4.15, "levels": [{"charges": "+1/0", "above_valence_edge_in_hse06_ev": 0.81, "below_conduction_edge_in_hse06_ev": 4.44, "above_valence_edge_in_r2scan_ev": 0.17, "notes_on_hse06": ["Here a carrier lies mainly on the film's atoms beyond the defect's first neighbours at charge +1, in a trap that the film has anyway or that the defect made."]}, {"charges": "0/−1", "above_valence_edge_in_hse06_ev": 3.71, "below_conduction_edge_in_hse06_ev": 1.54, "above_valence_edge_in_r2scan_ev": 3.2}, {"charges": "−1/−2", "above_valence_edge_in_hse06_ev": 4.85, "below_conduction_edge_in_hse06_ev": 0.4, "above_valence_edge_in_r2scan_ev": 4.56, "notes_on_hse06": ["Here a carrier lies mainly on the film's atoms beyond the defect's first neighbours at charge −2, in a trap that the film has anyway or that the defect made."]}], "vertical_levels": [{"from_charge": "0", "to_charge": "−1", "above_valence_edge_in_hse06_ev": 4.9, "below_conduction_edge_in_hse06_ev": 0.35}, {"from_charge": "−1", "to_charge": "0", "above_valence_edge_in_hse06_ev": 2.54, "below_conduction_edge_in_hse06_ev": 2.71}], "states_in_hse06": [{"charge": "+1", "unpaired_electrons": 1, "carriers": "some trapped elsewhere in the film", "lowest_of_the_charges_tried_at_fermi_levels": "below 0.81 eV", "formation_energy_in_r2scan_ev": 1.23, "correction_included_in_hse06_ev": -0.05, "bonds_of_the_added_Ti": "O at 1.82, O at 1.96, O at 1.97, O at 2.01, O at 2.06, O at 2.27 Å", "atoms_with_most_spin": [{"atom": "O90", "spin": 0.74, "from_the_added_atom_angstrom": 5.1, "bonds": "Hf at 2.16, La at 2.70, La at 2.77, La at 2.80, La at 3.16 Å"}, {"atom": "O56", "spin": 0.21, "from_the_added_atom_angstrom": 5.1, "bonds": "Hf at 2.05, Hf at 2.11, La at 2.61, La at 2.62 Å"}], "other_minima": [{"uncorrected_energy_over_this_in_hse06_ev": 0.18, "unpaired_electrons": 1}, {"uncorrected_energy_over_this_in_hse06_ev": 0.75, "unpaired_electrons": 1, "carriers": "on or beside the defect"}], "unpaired_electrons_tried_in_either_method": [1], "starts": {"HSE06": 3, "r²SCAN": 9}, "largest_force_ev_per_angstrom": 0.044, "relaxed_positions_of_atoms_that_moved_over_0.15_angstrom": {"Hf12": [10.98, 10.0, 4.49], "La22": [3.26, 9.54, 4.12], "La37": [1.86, 7.17, 7.39], "O56": [1.04, -1.41, 5.38], "O74": [0.2, -2.09, 2.68], "O90": [0.57, 8.25, 5.15], "O104": [-1.88, 8.44, 3.93], "O108": [4.72, 10.48, 2.61], "O109": [5.13, 8.06, 4.7], "Ti110": [5.53, 8.13, 6.47]}}, {"charge": "0", "unpaired_electrons": 0, "lowest_of_the_charges_tried_at_fermi_levels": "above 0.81 eV and below 3.71 eV", "formation_energy_in_r2scan_ev": 1.41, "bonds_of_the_added_Ti": "O at 1.81, O at 1.93, O at 1.97, O at 2.01, O at 2.04, O at 2.37 Å", "unpaired_electrons_tried_in_either_method": [0], "starts": {"HSE06": 1, "r²SCAN": 7}, "largest_force_ev_per_angstrom": 0.024, "relaxed_positions_of_atoms_that_moved_over_0.15_angstrom": {"La22": [3.21, 9.56, 4.13], "O108": [4.68, 10.5, 2.59], "O109": [5.13, 8.08, 4.7], "Ti110": [5.58, 8.14, 6.46]}}, {"charge": "−1", "unpaired_electrons": 1, "carriers": "on or beside the defect", "lowest_of_the_charges_tried_at_fermi_levels": "above 3.71 eV and below 4.85 eV", "formation_energy_in_r2scan_ev": 4.61, "correction_included_in_hse06_ev": 0.21, "bonds_of_the_added_Ti": "O at 1.89, O at 2.02, O at 2.14, O at 2.17, O at 2.18, O at 2.28 Å", "atoms_with_most_spin": [{"atom": "Ti110", "spin": 0.89}], "unpaired_electrons_tried_in_either_method": [1], "starts": {"HSE06": 2, "r²SCAN": 8}, "largest_force_ev_per_angstrom": 0.019, "relaxed_positions_of_atoms_that_moved_over_0.15_angstrom": {"La22": [3.2, 9.59, 4.09]}}, {"charge": "−2", "unpaired_electrons": 2, "carriers": "some trapped elsewhere in the film", "lowest_of_the_charges_tried_at_fermi_levels": "above 4.85 eV", "formation_energy_in_r2scan_ev": 9.17, "correction_included_in_hse06_ev": 0.52, "bonds_of_the_added_Ti": "O at 1.89, O at 2.02, O at 2.14, O at 2.17, O at 2.18, O at 2.29 Å", "atoms_with_most_spin": [{"atom": "Ti110", "spin": 0.89}, {"atom": "La36", "spin": 0.22, "from_the_added_atom_angstrom": 8.5, "bonds": "O at 2.34, O at 2.41, O at 2.48, O at 2.58, O at 2.63, O at 2.77, O at 2.84 Å"}, {"atom": "Hf19", "spin": 0.14, "from_the_added_atom_angstrom": 6.5, "bonds": "O at 2.02, O at 2.06, O at 2.06, O at 2.07, O at 2.16, O at 2.17 Å"}, {"atom": "O49", "spin": 0.1, "from_the_added_atom_angstrom": 7.2, "bonds": "Hf at 2.02, Hf at 2.09, La at 2.35, La at 3.09 Å"}], "other_minima": [{"uncorrected_energy_over_this_in_hse06_ev": 0.71, "unpaired_electrons": 0, "carriers": "on or beside the defect"}], "unpaired_electrons_tried_in_either_method": [0, 2], "starts": {"HSE06": 2, "r²SCAN": 10}, "largest_force_ev_per_angstrom": 0.032, "relaxed_positions_of_atoms_that_moved_over_0.15_angstrom": {"La22": [3.17, 9.56, 4.1], "La36": [7.46, 2.16, 0.78], "O49": [3.61, 1.96, 10.56], "O50": [5.41, 1.37, 2.12], "O52": [7.93, 0.23, 2.02], "O109": [5.07, 8.07, 4.58]}}]}